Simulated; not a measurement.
{"formula": "Li4As2O7", "space_group": "P-1", "property": "band gap", "method": {"name": "HSE06, without phonons or spin–orbit coupling, but for the values that name the coupling", "program": "dft"}, "notes": ["Coordinates of k are in the reciprocal axes of the conventional cell."], "structure": {"cell": {"a": 5.272, "b": 7.855, "c": 8.142, "alpha": 63.48, "beta": 89.63, "gamma": 89.53}, "sites": [["Li", "2i", 0.1827, 0.3669, 0.0193], ["Li", "2i", 0.1898, 0.5245, 0.5963], ["Li", "2i", 0.3113, 0.2375, 0.4552], ["Li", "2i", 0.3145, 0.8173, 0.7463], ["As", "2i", 0.1821, 0.945, 0.3235], ["As", "2i", 0.3193, 0.6512, 0.1756], ["O", "2i", 0.1303, 0.052, 0.6528], ["O", "2i", 0.1786, 0.4944, 0.3702], ["O", "2i", 0.1923, 0.6374, 0.9935], ["O", "2i", 0.2459, 0.8821, 0.1443], ["O", "2i", 0.3108, 0.1618, 0.2495], ["O", "2i", 0.3234, 0.7793, 0.5123], ["O", "2i", 0.3682, 0.3776, 0.814]], "relaxed_in": "r²SCAN", "starting_structure": "a calculated one from the Materials Cloud three-dimensional crystals database, as copied in the data set Massive Atomic Diversity"}, "values": {"band_gap_eV": 6.0, "gap_type": "indirect", "valence_top_at": "zone-boundary point k = (0, 0.5, 0.5)", "conduction_bottom_at": "Γ", "least_direct_gap_eV": 6.04, "least_direct_gap_at": "Γ", "band_gap_with_spin_orbit_eV": 6.0}, "ground_state": {"method": "r²SCAN", "program": "dft", "energy_above_hull_meV_per_atom": 8, "band_gap_eV": 4.73, "magnetic_order": "none"}, "notes_on_the_results": {"notes": ["Spin–orbit coupling doesn't change the gap in r²SCAN on this structure, and so is taken not to change HSE06's."], "on_the_method": {"known_error": "In our tests on crystals other than halides to which it gave 4 to 6 eV, HSE06 missed 14 measured band gaps by 0.4 eV on average, nearly always too narrow, and 28 edges of absorption by as much, either way."}}, "run_times": {"this_property": ["HSE06 single point with band energies (26 atoms, 24 k-points, bands at 4 k-points): 31 s on 16 vCPUs (AMD EPYC).", "r²SCAN+SOC single point with band energies (26 atoms, 36 k-points, with a search for the band edges over many further k-points): 23 s on 16 vCPUs (AMD EPYC).", "Together these used 14 vCPU-minutes.", "Of these, the runs added for a study of the band edges with spin–orbit coupling (methods run: r²SCAN+SOC) used 6.1 vCPU-minutes.", "A calculation may also rest on runs that weren't added for it."]}}